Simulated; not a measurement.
{"formula": "MgZn3Se4", "space_group": "P-43m", "property": "a dopant's or impurity's charge states, levels and formation energy", "of": {"defect": "Re on Mg's site"}, "series": ["Guests on Mg's site in MgZn3Se4 (P-43m)", "Re on Mg's site in different crystals"], "results": {"r²SCAN": {"method": {"name": "r²SCAN supercell at one k-point, searched from several starting structures in PBEsol, corrected for its size, and set against HSE06's band edges, with the energies of the states that are stable or nearly so from a larger supercell of 96 atoms", "program": "VASP 6.6.1 for the supercells and the alignment of the band edges, and our DFT code for the host's permittivities, gap in HSE06 and competing phases, with our own scripts for the search, the relaxations and the size correction", "known_error": "As it's run here, against 33 measured levels of 4d and 5d metals on a site (21 in Si or Ge), this method was 0.18 eV off on average, or 14% of the gap (35% at worst), and mostly too high, where guessing mid-gap is 26% off. Any that it didn't find in the gap (5) count as at its edge. That passed our mark. The tests of the method as it's run here weren't blind: the calculation, and our rules for which values count, were refined after results on those cases had been seen, though nothing was fitted to them. Formation energies were checked only for 8 interstitial 3d metals in Si, and were 0.43 eV (16%) from measured ones on average, and mostly too low.", "formation_energies": "They are VASP's, all lowered by 0.01 eV, which is our DFT code's difference from it on single points at a charge of +1, each with its own elements. That is because VASP's PAW files here are lighter."}, "values": {"host_band_gap_in_HSE06_eV": 2.64, "stable_charges": [3, 2, 1, 0], "transition_levels": [{"charges": "+3/+2", "above_valence_band_eV": 0.29, "below_conduction_band_eV": 2.34}, {"charges": "+2/+1", "above_valence_band_eV": 0.79, "below_conduction_band_eV": 1.85}, {"charges": "+1/0", "above_valence_band_eV": 1.86, "below_conduction_band_eV": 0.78}], "formation_energy_with_fermi_level_at_valence_band_top_eV": {"+4": 3.75, "+3": 2.97, "+2": 3.27, "+1": 4.06, "0": 5.92, "-1": 8.67, "-2": 12.05}, "formation_energy_with_fermi_level_in_mid_gap_eV": 5.38, "growth_for_these_energies": {"chemical_potentials_from_elements_at_0_K_eV": {"Re": 0.0, "Mg": 0.0}}, "unpaired_electrons": {"+3": 2, "+2": 1, "+1": 0, "0": 5}, "capture_of_a_carrier": {"charge_before": 2, "captures": "electron", "zero_phonon_line_eV": 1.85, "relaxation_energy_eV": 0.21, "mean_phonon_energy_meV": 23, "huang_rhys_factor": 9.5, "classical_barrier_to_nonradiative_capture_eV": 3.13, "emission_peak_if_radiative_eV": 1.64, "emission_width_at_300_K_eV": 0.26}}, "bader_charges": {"method": "Bader's partition of r²SCAN's density in our DFT code, on VASP's structures and spins, in units of e. They are usually much smaller than formal charges.", "by_the_cell's_charge": {"+3": {"guest": 1.06, "atom_that_it_replaces": 1.64, "nearest_neighbours": [{"element": "Se", "count": 4, "mean_charge": -0.58, "in_the_perfect_crystal": -1.04}]}, "+2": {"guest": 0.96, "atom_that_it_replaces": 1.64, "nearest_neighbours": [{"element": "Se", "count": 4, "mean_charge": -0.65, "in_the_perfect_crystal": -1.04}]}, "+1": {"guest": 0.82, "atom_that_it_replaces": 1.64, "nearest_neighbours": [{"element": "Se", "count": 4, "mean_charge": -0.71, "in_the_perfect_crystal": -1.04}]}, "0": {"guest": 0.74, "atom_that_it_replaces": 1.64, "nearest_neighbours": [{"element": "Se", "count": 4, "mean_charge": -0.82, "in_the_perfect_crystal": -1.04}]}}}, "second_code": {"method": "Our DFT code repeated the stable states in r²SCAN as single points on VASP's structures and spins, with its own PAW files and its own energies of the elements. It then searched each for a lower electronic state, with the spin free and the atoms held. The structures, the band edges, any change in a larger supercell and any hydrogen-like estimate are taken from the first calculation, so those aren't checked.", "levels_above_valence_band": {"(+3/+2)": {"VASP_eV": 0.29, "dft_eV": 0.31, "difference_as_percent_of_the_gap": 0.6}, "(+2/+1)": {"VASP_eV": 0.79, "dft_eV": 0.82, "difference_as_percent_of_the_gap": 1.1}, "(+1/0)": {"VASP_eV": 1.86, "dft_eV": 1.85, "difference_as_percent_of_the_gap": -0.5}}, "formation_energy_from_the_elements_in_mid_gap": {"VASP_eV": 5.39, "dft_eV": 5.38, "difference_as_percent": -0.3}, "search_by_charge": {"+3": "It found no state more than 0.05 eV lower.", "+2": "It found no state more than 0.05 eV lower.", "+1": "It found no state more than 0.05 eV lower.", "0": "It found no state more than 0.05 eV lower."}}, "g0w0": {"method": "Our DFT code ran G₀W₀ from r²SCAN, without spin–orbit coupling, on the host's own cell, with a k-mesh of 3×3×3, and on the defect's closed shells, with the supercell's 48 sites and one k-point. A closed shell's quasiparticle gives the level with the atoms held, and our own code corrects that for the cell's size, taking its charge as a point. VASP's energy of the relaxation that follows is added where an electron leaves, and subtracted where one arrives. A level that takes several electrons at once is the mean of its steps. These levels weren't converged in the cell's size or checked against measurements, and a d or f level can depend strongly on the functional from which G₀W₀ starts.", "host's_gap_eV": 3.07, "levels": {"(+2/+1)": {"r²SCAN's_level_as_percent_of_HSE06's_gap": 30, "G₀W₀'s_level_above_its_valence_band_eV": 1.04, "as_percent_of_its_gap": 34, "steps": [{"from_charge": 1, "to_charge": 2, "G₀W₀'s_level_with_the_atoms_held_eV": 0.77, "r²SCAN's_relaxation_energy_eV": 0.25, "change_in_a_larger_supercell_eV": 0.03}]}}}}, "HSE06": {"method": {"name": "HSE06 supercell at one k-point, with the atoms relaxed from where r²SCAN left them after a search in PBEsol, and corrected for its size, with r²SCAN's changes of energy in a larger supercell of 96 atoms", "program": "Our DFT code, after the semilocal runs in VASP 6.6.1, with our own scripts for the search, the relaxations and the size correction", "known_error": "As it's run here, against 33 measured levels of 4d and 5d metals on a site (21 in Si or Ge), this method was 0.12 eV off on average, or 10% of the gap (32% at worst), and mostly too high, where guessing mid-gap is 26% off. Any that it didn't find in the gap (6) count as at its edge. That passed our mark. The tests of the method as it's run here weren't blind: the calculation, and our rules for which values count, were refined after results on those cases had been seen, though nothing was fitted to them."}, "values": {"host_band_gap_eV": 2.64, "stable_charges": [3, 2, 1, 0], "transition_levels": [{"charges": "+3/+2", "above_valence_band_eV": 0.14, "below_conduction_band_eV": 2.49}, {"charges": "+2/+1", "above_valence_band_eV": 0.7, "below_conduction_band_eV": 1.94}, {"charges": "+1/0", "above_valence_band_eV": 1.66, "below_conduction_band_eV": 0.98}], "capture_of_a_carrier": {"charge_before": 2, "captures": "electron", "zero_phonon_line_eV": 1.94, "relaxation_energy_eV": 0.26, "mean_phonon_energy_meV": 24, "huang_rhys_factor": 10.8, "classical_barrier_to_nonradiative_capture_eV": 2.75, "emission_peak_if_radiative_eV": 1.68, "emission_width_at_300_K_eV": 0.28}}}, "DD-RSH-CAM": {"method": {"name": "DD-RSH-CAM supercell at one k-point, with the atoms relaxed from where r²SCAN left them after a search in PBEsol, and corrected for its size, with r²SCAN's changes of energy in a larger supercell of 96 atoms", "program": "Our DFT code, after the semilocal runs in VASP 6.6.1, with our own scripts for the search, the relaxations and the size correction", "known_error": "As it's run here, against 31 measured levels of 4d and 5d metals on a site (21 in Si or Ge), this method was 0.17 eV off on average, or 13% of the gap (32% at worst), and mostly too high, where guessing mid-gap is 25% off. Any that it didn't find in the gap (6) count as at its edge. That passed our mark. It gave no value for 2 more. The tests of the method as it's run here weren't blind: the calculation, and our rules for which values count, were refined after results on those cases had been seen, though nothing was fitted to them."}, "values": {"host_band_gap_eV": 3.37, "stable_charges": [3, 2, 1, 0], "transition_levels": [{"charges": "+3/+2", "above_valence_band_eV": 0.38, "below_conduction_band_eV": 2.99}, {"charges": "+2/+1", "above_valence_band_eV": 0.94, "below_conduction_band_eV": 2.43}, {"charges": "+1/0", "above_valence_band_eV": 1.61, "below_conduction_band_eV": 1.76}], "capture_of_a_carrier": {"charge_before": 2, "captures": "electron", "zero_phonon_line_eV": 2.43, "relaxation_energy_eV": 0.27, "mean_phonon_energy_meV": 24, "huang_rhys_factor": 11.2, "classical_barrier_to_nonradiative_capture_eV": 4.37, "emission_peak_if_radiative_eV": 2.16, "emission_width_at_300_K_eV": 0.29}}}}, "agreement": "The functionals r²SCAN, HSE06 and DD-RSH-CAM agree that this defect can turn positive (a donor level), and that it is stable at a charge of +3, +2, +1 and 0. A level counts here however deep it is, and needn't dope the crystal. Of the levels that can be compared, (+1/0) differs most: r²SCAN, HSE06 and DD-RSH-CAM put it 70%, 63% and 48% of the way up their gaps, and differ by 22% of the gap. These results aren't independent: the hybrids start from r²SCAN's structures and spins, or from each other's, and try no other charge, and r²SCAN takes HSE06's band edges.", "formation_energy_from_the_elements_in_mid_gap": {"about": "The guest comes from its element at 0 K, and any atom that it replaces returns to its own, so no compound limits their chemical potentials. The Fermi level is in the middle of HSE06's gap, and each method has its own lowest charge there. The elements have r²SCAN's structures and magnetic orders in each method, but for weak moments and moves worth under 0.05 eV, and any change that r²SCAN found in a larger supercell is added in each. Unless it's noted otherwise, the r²SCAN and rev-vdW-DF2 values are VASP's, shifted by our DFT code's difference from it on single points in r²SCAN. The HSE06 value comes from the same code and supercells as its levels, with no dispersion forces. The rev-vdW-DF2 value comes from single points in VASP on r²SCAN's structures and spins, at each charge within 0.5 eV of the lowest in r²SCAN. HSE06's and rev-vdW-DF2's formation energies haven't been checked against measurements. HSE06's value rests on elemental Re, and a hybrid is poorly suited to a metal with partly filled d bands.", "r²SCAN": {"program": "VASP, shifted towards our DFT code", "charge": 1, "energy_eV": 5.38}, "HSE06": {"program": "our DFT code", "charge": 1, "energy_eV": 5.14, "by_charge_with_fermi_level_at_valence_band_top_eV": {"+3": 2.98, "+2": 3.12, "+1": 3.82, "0": 5.47}}, "rev-vdW-DF2": {"program": "VASP, shifted towards our DFT code", "charge": 1, "energy_eV": 5.36}, "agreement": {"on_the_sign": "they agree", "spread_eV": 0.24, "spread_as_percent_of_the_mean_size": 5}}, "explaining_quantities": {"about": "These are for the first supercell, and the charges that came out stable, except those whose energy is only an estimate. Each functional relaxes from the last one's structure, and stops once it's predicted to gain under 8 meV more (16 in r²SCAN, after its first step), so distances may be a few hundredths of an Å off its own minimum, or still the last one's. One k-point can split bonds that should be equal, by as much as 6% for a soft centre in a narrow gap, and so a splitting of that size doesn't show a real distortion. A guest's move off its site may be false too. Orbitals are Kohn–Sham ones at the supercell's one k-point, which misses the band edges, and count from that functional's own valence-band top with no correction for the cell's charge, so they aren't transition levels. The nearest atoms needn't all be bonded.", "host_band_edges_on_r²SCAN's_structure_with_the_mean_potentials_aligned": {"r²SCAN": {"valence_band_top_eV": 0.0, "conduction_band_bottom_eV": 2.12}, "HSE06": {"valence_band_top_eV": -0.35, "conduction_band_bottom_eV": 2.29}}, "host_static_permittivity_in_r²SCAN_principal_values": [8.8, 8.8, 8.8], "r²SCAN": {"moments_and_shares": "within VASP's atomic spheres", "nearest_atoms_of_the_replaced_atom_Å": {"Se": [2.54, 2.54, 2.54, 2.54]}, "by_charge": {"+3": {"nearest_atoms_Å": {"Se": [2.37, 2.37, 2.37, 2.38]}, "guest_off_its_site_Å": 0.03, "largest_move_of_a_host_atom_Å": 0.19, "the_cell's_moment_μB": 2, "moment_on_the_guest_μB": 1.41, "highest_filled_orbital": {"eV": -0.3, "percent_on_the_guest": 40}, "lowest_empty_orbital": {"eV": 0.77, "percent_on_the_guest": 67}}, "+2": {"nearest_atoms_Å": {"Se": [2.39, 2.39, 2.4, 2.4]}, "guest_off_its_site_Å": 0.01, "largest_move_of_a_host_atom_Å": 0.15, "the_cell's_moment_μB": 1, "moment_on_the_guest_μB": 0.75, "highest_filled_orbital": {"eV": 0.57, "percent_on_the_guest": 67}, "lowest_empty_orbital": {"eV": 0.95, "percent_on_the_guest": 70}}, "+1": {"nearest_atoms_Å": {"Se": [2.42, 2.42, 2.42, 2.42]}, "guest_off_its_site_Å": 0.01, "largest_move_of_a_host_atom_Å": 0.13, "the_cell's_moment_μB": 0, "highest_filled_orbital": {"eV": 0.84, "percent_on_the_guest": 70}, "lowest_empty_orbital": {"eV": 2.08, "percent_on_the_guest": 65}}, "0": {"nearest_atoms_Å": {"Se": [2.56, 2.56, 2.57, 2.57]}, "guest_off_its_site_Å": 0.01, "largest_move_of_a_host_atom_Å": 0.03, "the_cell's_moment_μB": 5, "moment_on_the_guest_μB": 3.72, "highest_filled_orbital": {"eV": 1.1, "percent_on_the_guest": 60}, "lowest_empty_orbital": {"eV": 2.62, "percent_on_the_guest": 81}}}}, "HSE06": {"moments_and_shares": "Hirshfeld's and Voronoi's, in our DFT code", "nearest_atoms_of_the_replaced_atom_Å": {"Se": [2.54, 2.54, 2.54, 2.54]}, "by_charge": {"+3": {"nearest_atoms_Å": {"Se": [2.36, 2.36, 2.37, 2.37]}, "guest_off_its_site_Å": 0.03, "largest_move_of_a_host_atom_Å": 0.2, "the_cell's_moment_μB": 2, "moment_on_the_guest_μB": 1.34, "highest_filled_orbital": {"eV": -0.36, "percent_on_the_guest": 24}, "lowest_empty_orbital": {"eV": 1.37, "percent_on_the_guest": 53}}, "+2": {"nearest_atoms_Å": {"Se": [2.38, 2.38, 2.38, 2.38]}, "guest_off_its_site_Å": 0.01, "largest_move_of_a_host_atom_Å": 0.17, "the_cell's_moment_μB": 1, "moment_on_the_guest_μB": 0.71, "highest_filled_orbital": {"eV": 0.41, "percent_on_the_guest": 48}, "lowest_empty_orbital": {"eV": 1.63, "percent_on_the_guest": 56}}, "+1": {"nearest_atoms_Å": {"Se": [2.41, 2.41, 2.41, 2.41]}, "guest_off_its_site_Å": 0.0, "largest_move_of_a_host_atom_Å": 0.14, "the_cell's_moment_μB": 0, "highest_filled_orbital": {"eV": 0.7, "percent_on_the_guest": 53}, "lowest_empty_orbital": {"eV": 2.74, "percent_on_the_guest": 48}}, "0": {"no_atom_moved_in_this_functional": true, "nearest_atoms_Å": {"Se": [2.56, 2.56, 2.57, 2.57]}, "guest_off_its_site_Å": 0.01, "largest_move_of_a_host_atom_Å": 0.03, "the_cell's_moment_μB": 5, "moment_on_the_guest_μB": 3.87, "highest_filled_orbital": {"eV": 1.02, "percent_on_the_guest": 45}, "lowest_empty_orbital": {"eV": 3.43, "percent_on_the_guest": 64}}}}, "DD-RSH-CAM": {"moments_and_shares": "Hirshfeld's and Voronoi's, in our DFT code", "nearest_atoms_of_the_replaced_atom_Å": {"Se": [2.53, 2.53, 2.53, 2.53]}, "by_charge": {"+3": {"nearest_atoms_Å": {"Se": [2.34, 2.34, 2.35, 2.35]}, "guest_off_its_site_Å": 0.04, "largest_move_of_a_host_atom_Å": 0.2, "the_cell's_moment_μB": 2, "moment_on_the_guest_μB": 1.43, "highest_filled_orbital": {"eV": -0.47, "percent_on_the_guest": 15}, "lowest_empty_orbital": {"eV": 2.01, "percent_on_the_guest": 53}}, "+2": {"nearest_atoms_Å": {"Se": [2.38, 2.38, 2.39, 2.39]}, "guest_off_its_site_Å": 0.02, "largest_move_of_a_host_atom_Å": 0.16, "the_cell's_moment_μB": 1, "moment_on_the_guest_μB": 0.77, "highest_filled_orbital": {"eV": 0.29, "percent_on_the_guest": 45}, "lowest_empty_orbital": {"eV": 2.28, "percent_on_the_guest": 56}}, "+1": {"nearest_atoms_Å": {"Se": [2.42, 2.42, 2.42, 2.42]}, "guest_off_its_site_Å": 0.01, "largest_move_of_a_host_atom_Å": 0.11, "the_cell's_moment_μB": 0, "highest_filled_orbital": {"eV": 0.55, "percent_on_the_guest": 50}, "lowest_empty_orbital": {"eV": 3.38, "percent_on_the_guest": 49}}, "0": {"nearest_atoms_Å": {"Se": [2.59, 2.59, 2.59, 2.59]}, "guest_off_its_site_Å": 0.01, "largest_move_of_a_host_atom_Å": 0.07, "the_cell's_moment_μB": 5, "moment_on_the_guest_μB": 4.02, "highest_filled_orbital": {"eV": 0.87, "percent_on_the_guest": 40}, "lowest_empty_orbital": {"eV": 4.31, "percent_on_the_guest": 61}}}}}, "structure": {"host": {"relaxed_in": "r²SCAN", "relaxed_by": "our DFT code", "cell": {"a": 5.738}, "sites": [["Mg", "1a", 0, 0, 0], ["Zn", "3c", 0, 0.5, 0.5], ["Se", "4e", 0.2562, 0.2562, 0.2562]], "starting_structure": "an ordered model of a disordered alloy, made by putting other elements into a structure from the Materials Project or the Crystallography Open Database and relaxing it with the learned potential PET-OMat"}, "defect_in_r²SCAN": {"supercell_vectors_Å": [[-5.738, -5.738, 5.738], [-5.738, 5.738, 5.738], [-5.738, 0.0, -11.475]], "the_16_nearest_atoms_from_the_guest_by_charge_Å": {"+3": [["Se", 1.38, 1.36, 1.37], ["Se", -1.37, 1.36, -1.37], ["Se", 1.37, -1.37, -1.37], ["Se", -1.37, -1.38, 1.36], ["Zn", 0.15, -2.93, 2.92], ["Zn", -2.92, 0.1, 2.93], ["Zn", -2.91, -2.94, -0.15], ["Zn", -0.14, -2.92, -2.93], ["Zn", 2.92, -2.94, 0.14], ["Zn", -0.09, 2.91, 2.95], ["Zn", -2.95, 2.91, 0.1], ["Zn", 0.1, 2.91, -2.96], ["Zn", 2.96, 2.91, -0.11], ["Zn", 2.94, 0.1, -2.94], ["Zn", -2.96, -0.16, -2.94], ["Zn", 2.97, -0.16, 2.94]], "+2": [["Se", -1.38, 1.39, -1.38], ["Se", 1.38, 1.39, 1.37], ["Se", 1.38, -1.39, -1.38], ["Se", -1.38, -1.41, 1.37], ["Zn", -0.09, -2.88, -2.89], ["Zn", 0.1, -2.9, 2.88], ["Zn", -2.89, -2.89, -0.09], ["Zn", 2.89, -2.89, 0.08], ["Zn", -0.05, 2.88, 2.91], ["Zn", 0.06, 2.88, -2.91], ["Zn", -2.91, 2.88, 0.06], ["Zn", -2.89, 0.07, 2.9], ["Zn", 2.91, 2.88, -0.07], ["Zn", 2.91, 0.09, -2.92], ["Zn", 2.92, -0.11, 2.91], ["Zn", -2.92, -0.1, -2.92]], "+1": [["Se", 1.4, 1.39, 1.4], ["Se", -1.4, 1.39, -1.4], ["Se", 1.4, -1.4, -1.39], ["Se", -1.4, -1.39, 1.4], ["Zn", 0.05, -2.86, 2.87], ["Zn", -0.05, -2.86, -2.86], ["Zn", -2.88, 2.86, 0.04], ["Zn", -2.87, -2.87, -0.05], ["Zn", 2.88, 2.87, -0.04], ["Zn", 2.87, -2.87, 0.05], ["Zn", -0.03, 2.86, 2.88], ["Zn", 0.04, 2.87, -2.88], ["Zn", -2.87, 0.05, 2.88], ["Zn", 2.87, 0.05, -2.88], ["Zn", -2.89, -0.06, -2.87], ["Zn", 2.89, -0.06, 2.87]], "0": [["Se", 1.48, 1.47, 1.48], ["Se", -1.48, 1.47, -1.48], ["Se", 1.48, -1.49, -1.47], ["Se", -1.48, -1.49, 1.48], ["Zn", 0.01, 2.86, -2.88], ["Zn", -0.01, 2.86, 2.88], ["Zn", 2.88, 2.86, -0.01], ["Zn", -2.88, 2.86, 0.01], ["Zn", -2.87, -0.02, 2.87], ["Zn", 2.87, -0.02, -2.87], ["Zn", 2.87, -0.02, 2.88], ["Zn", -2.87, -0.02, -2.88], ["Zn", -2.87, -2.89, -0.01], ["Zn", 2.87, -2.89, 0.01], ["Zn", 0.01, -2.89, 2.87], ["Zn", 0.0, -2.89, -2.87]]}}}, "notes": {"on all the methods": ["Charges from +5 to −3 were calculated, in a supercell of 48 atoms whose images lie 9.9 Å apart. There, at one mean-value k-point, away from Γ, VASP relaxed 73 defect structures with PBEsol, and then, with r²SCAN, the best at each charge that the defect held. A relaxation stops, often at its first step in the second functional, once it is predicted to gain under 4 meV more in the first or 8 meV in the second (16 after its first step), and that gain is counted. One that runs out of steps may have up to 50 meV left. The size correction (after Kumagai and Oba) uses a static permittivity of 8.8. Of the structures in PBEsol, 20 began from random distortions, at charges of +3, +2, +1, 0 and −1. Where PBEsol left other forms near the best there, the lowest few were relaxed in r²SCAN too. Last, five in PBEsol began from the best structure of a nearby charge, which led to a lower state at a charge of −1. That stage, with its finds carried to nearby charges, lowered the first supercell's own state by 0.26 eV at −1.", "Only the nearest neighbours are listed, so longer bonds may be left out.", "Every value leaves out spin–orbit coupling, which in r²SCAN narrows the host's gap by 0.12 eV (6%). It is strong in the 5d shell of Re, so any level or spin that involves that shell is less sure.", "The host was relaxed with its symmetry kept. On a coarser k-mesh that both codes took, VASP's gap with the supercell's PAW files differs from our DFT code's in HSE06 by −0.017 eV (−0.7%), and in DD-RSH-CAM by −0.040 eV (−1.2%).", "DD-RSH-CAM's share of exact exchange comes from the electronic permittivity in r²SCAN, and wasn't made self-consistent. Fitted to the screening in the random-phase approximation on r²SCAN's bands, its inverse range is 1.21 Å⁻¹.", "The search can still miss a lower structure. In 91 settled defects of a random sample, twelve further random starting structures at each charge that they held lowered the least energy at some Fermi level by over 0.1 eV in 11, in r²SCAN's first supercell. The median of those falls was 0.4 eV (17% of the gap), and the largest 1.9 eV. Counting unstable charges too, 27 of 424 states fell by over 0.1 eV. This record's values include no such further random structures.", "At a charge of −1, the search's last stage replaced its earlier state, for a gain of under 0.5 eV. That earlier state could still be the lower in a larger supercell or a hybrid.", "To scale any error here, 0.1 eV is 3.8% of this crystal's gap in HSE06. The tests and other runs of ours that the methods' notes cite mostly used earlier builds of the programs."], "on r²SCAN": ["Aligned by the mean electrostatic potential, HSE06's valence-band top lies 0.35 eV below r²SCAN's, and its conduction-band bottom 0.17 eV above r²SCAN's, whose gap is 2.12 eV with the supercell's settings. Unless it is said below, a deep level stays put while those edges move, so its depth changes by that edge's shift.", "With r²SCAN, VASP also relaxed the states that are stable or nearly so in a larger supercell, of 96 atoms whose images lie 14.1 Å apart, and corrected them likewise. That changed their energies by −0.12 eV at +3, −0.09 eV at +2, −0.06 eV at +1, −0.01 eV at 0 and −0.08 eV at −1. The results include those changes, while the structures and the relaxation that follows a capture are the first cell's. Any other charge takes the change of the nearest one that was repeated. Counting from the valence-band top, the first cell alone gave (+3/+2) at 0.27 eV; (+2/+1) at 0.76 eV; (+1/0) at 1.81 eV.", "No negative state was found to be stable in the gap (though the crossing (0/−1) lies only 0.11 eV inside the conduction band).", "At a charge of +3, with two unpaired electrons and 81% of the atoms' spin on one Re, it has 4 Se at 2.37 Å, where Mg had 4 Se at 2.55 Å. At a charge of +2, with one unpaired electron and 84% of the atoms' spin on one Re, it has 4 Se at 2.40 Å, where Mg had 4 Se at 2.55 Å. At a charge of +1, it has 4 Se at 2.42 Å, where Mg had 4 Se at 2.55 Å. At a charge of 0, with five unpaired electrons and 90% of the atoms' spin on one Re, it has 4 Se at 2.56 Å, where Mg had 4 Se at 2.55 Å.", "At a charge of +2 the defect can capture an electron from the conduction-band bottom, which frees 1.85 eV. The atoms then move, by 1.7 amu^½ Å in mass-weighted distance, and give 0.21 eV to phonons, so the emission peaks at 1.64 eV. Of that relaxation, 0.09 eV is the correction for the cell's size, mostly for the ions' polarisation beyond it. The motion and its forces are only those within the cell. By the forces that set off that motion, the phonons' mean energy is 23 meV, and so the Huang–Rhys factor is 9.5. That makes the band 0.16 eV wide at half its height in the cold, and 0.26 eV at 300 K. The two states' parabolas cross 3.1 eV up, which is the classical barrier to capture without light. Any error in HSE06's gap passes into these energies. Stiff modes rule the phonons' mean energy, so the Huang–Rhys factor is a lower bound. This isn't the light of a transition within Re's own d or f shells, which wasn't calculated. In our tests of an earlier version of this method in GaN, emission peaks were 0.15 to 0.9 eV too low, or 4 to 26% of its gap.", "Where Re has a partly filled d or f shell, its levels are less sure, since r²SCAN misplaces such a shell. That near the valence-band top, and at so high a charge, (+3/+2) may not lie in the gap at all, given the error of the correction for the cell's size.", "With the Fermi level at the valence-band top, the formation energy is 4.73 eV at a charge of +5 and 16.19 eV at −3. By these runs those charges are never stable, and in a larger cell the defect may not keep them.", "At a charge of +4, where it isn't stable, the last carriers may be the band's own, which only so small a cell holds near the defect. The size correction reaches 2.9 eV in the first supercell, so the energy at a charge of +4 and +3 is less sure. The level (+3/+2) lies inside r²SCAN's own valence band, and would leave the gap if it moved with that edge to HSE06's. HSE06 often makes so wide a gap too narrow, by a few tenths of an eV or, in the widest, by over 2 eV, so levels may lie further from one edge or both than is given, and one just inside the true gap may be missed. The edges' error also passes into the formation energies of charged states, and of those with a shallow or localised carrier.", "The formation energies count from the elements at 0 K, and not from a real growth, since a compound that limits that is held out so that predictions can be checked on it. So they don't tell how readily the defect forms, and may be below zero."], "on HSE06": ["Our DFT code then relaxed the perfect cell and 13 of the defect's structures in HSE06, on the same lattice. The perfect cell's atoms hardly moved. The valence-band top and the gap of 2.64 eV are HSE06's by our DFT code for the crystal's own cell, whose atoms were relaxed likewise, but on a k-mesh and with its symmetry kept. That hardly changed the gap.", "At each structure's end our DFT code searched for a lower electronic state, with the net spin free. The atoms were held in that search, so it can miss a state that is lower only once they have moved. For the states that count it found none more than 0.03 eV lower.", "With r²SCAN, VASP also relaxed the states that are stable or nearly so in a larger supercell, of 96 atoms whose images lie 14.1 Å apart, and corrected them likewise. That changed their energies by −0.12 eV at +3, −0.09 eV at +2, −0.06 eV at +1, −0.01 eV at 0 and −0.08 eV at −1. HSE06 wasn't run in that cell, and its energies at those charges are given the same changes. Any other charge takes the change of the nearest one that was repeated.", "As the Fermi level rises through the gap, the defect's charge goes from +3 to +2, then +1, then 0. (+3/+2) lies 0.14 eV above the valence-band top and 2.49 eV below the conduction-band bottom. (+2/+1) lies 0.70 eV above the valence-band top and 1.94 eV below the conduction-band bottom. (+1/0) lies 1.66 eV above the valence-band top and 0.98 eV below the conduction-band bottom. No negative state was found to be stable in the gap (though the crossing (0/−1) lies only 0.31 eV inside the conduction band).", "Counting from the valence-band top, the study from r²SCAN's energies, in the same gap, has (+3/+2) at 0.30 eV; (+2/+1) at 0.79 eV; (+1/0) at 1.86 eV.", "At a charge of +3, with two unpaired electrons and 67% of the atoms' spin on one Re, it has 4 Se at 2.36 Å, where Mg had 4 Se at 2.55 Å. At a charge of +2, with one unpaired electron and 72% of the atoms' spin on one Re, it has 4 Se at 2.38 Å, where Mg had 4 Se at 2.55 Å. At a charge of +1, it has 4 Se at 2.41 Å, where Mg had 4 Se at 2.55 Å. At a charge of 0, with five unpaired electrons and 77% of the atoms' spin on one Re, it has 4 Se at 2.56 Å, where Mg had 4 Se at 2.55 Å.", "The defect's own relaxation in HSE06 gained 0.07 eV at +5, 0.02 eV at +4, 0.01 eV at +3, 0.01 eV at +2, 0.00 eV at +1, 0.00 eV at 0, 0.01 eV at −1, 0.01 eV at −2 and 0.01 eV at −3.", "At a charge of +2 the defect can capture an electron from the conduction-band bottom, which frees 1.94 eV. The atoms then move, by 1.8 amu^½ Å in mass-weighted distance, and give 0.26 eV to phonons, so the emission peaks at 1.68 eV. Of that relaxation, 0.09 eV is the correction for the cell's size, mostly for the ions' polarisation beyond it. The motion and its forces are only those within the cell. By the forces that set off that motion, the phonons' mean energy is 24 meV, and so the Huang–Rhys factor is 11. That makes the band 0.19 eV wide at half its height in the cold, and 0.28 eV at 300 K. The two states' parabolas cross 2.7 eV up, which is the classical barrier to capture without light. Any error in HSE06's gap passes into these energies. Stiff modes rule the phonons' mean energy, so the Huang–Rhys factor is a lower bound. This isn't the light of a transition within Re's own d or f shells, which wasn't calculated. This hybrid's light, as it's calculated here, wasn't checked against measurement.", "Where Re has a partly filled d or f shell, its levels are less sure, since its starting structures and spins come from semilocal functionals, and a hybrid too can misplace such a shell. That near the valence-band top, and at so high a charge, (+3/+2) may not lie in the gap at all, given the error of the correction for the cell's size.", "HSE06 often makes so wide a gap too narrow, by a few tenths of an eV or, in the widest, by over 2 eV, so levels may lie further from one edge or both than is given, and one just inside the true gap may be missed."], "on DD-RSH-CAM": ["Our DFT code then relaxed the perfect cell and 14 of the defect's structures in DD-RSH-CAM, on the same lattice. The perfect cell's atoms moved by up to 0.02 Å, which gained 0.03 eV, and the defect's structures were given the same moves beforehand. The valence-band top and the gap of 3.37 eV are DD-RSH-CAM's by our DFT code for the crystal's own cell, whose atoms were relaxed likewise, but on a k-mesh and with its symmetry kept. That widened the gap by 0.01 eV. DD-RSH-CAM's share of exact exchange falls from 100% at short range to 17% at long range, which is the inverse of the crystal's electronic permittivity, and is half way between at 0.4 Å.", "At each structure's end our DFT code searched for a lower electronic state, with the net spin free. The atoms were held in that search, so it can miss a state that is lower only once they have moved. For the states that count it found none more than 0.03 eV lower.", "With r²SCAN, VASP also relaxed the states that are stable or nearly so in a larger supercell, of 96 atoms whose images lie 14.1 Å apart, and corrected them likewise. That changed their energies by −0.12 eV at +3, −0.09 eV at +2, −0.06 eV at +1, −0.01 eV at 0 and −0.08 eV at −1. DD-RSH-CAM wasn't run in that cell, and its energies at those charges are given the same changes. Any other charge takes the change of the nearest one that was repeated.", "As the Fermi level rises through the gap, the defect's charge goes from +3 to +2, then +1, then 0. (+3/+2) lies 0.38 eV above the valence-band top and 2.99 eV below the conduction-band bottom. (+2/+1) lies 0.94 eV above the valence-band top and 2.43 eV below the conduction-band bottom. (+1/0) lies 1.61 eV above the valence-band top and 1.76 eV below the conduction-band bottom. No negative state was found to be stable in the gap (though the crossing (0/−1) lies only 0.21 eV inside the conduction band).", "Counting from the valence-band top, the study from r²SCAN's energies, in HSE06's gap of 2.6 eV, has (+3/+2) at 0.30 eV; (+2/+1) at 0.79 eV; (+1/0) at 1.86 eV. That puts (+3/+2) 2.34 eV, (+2/+1) 1.85 eV and (+1/0) 0.78 eV below HSE06's conduction-band bottom.", "At a charge of +3, with two unpaired electrons and 72% of the atoms' spin on one Re, it has 4 Se at 2.35 Å, where Mg had 4 Se at 2.53 Å. At a charge of +2, with one unpaired electron and 77% of the atoms' spin on one Re, it has 4 Se at 2.38 Å, where Mg had 4 Se at 2.53 Å. At a charge of +1, it has 4 Se at 2.42 Å, where Mg had 4 Se at 2.53 Å. At a charge of 0, with five unpaired electrons and 80% of the atoms' spin on one Re, it has 4 Se at 2.59 Å, where Mg had 4 Se at 2.53 Å.", "The defect's own relaxation in DD-RSH-CAM gained 0.06 eV at +5, 0.02 eV at +4, 0.01 eV at +3, 0.00 eV at +2, 0.00 eV at +1, 0.01 eV at 0, 0.05 eV at −1, 0.03 eV at −2 and 0.03 eV at −3.", "At a charge of +2 the defect can capture an electron from the conduction-band bottom, which frees 2.43 eV. The atoms then move, by 1.8 amu^½ Å in mass-weighted distance, and give 0.27 eV to phonons, so the emission peaks at 2.16 eV. Of that relaxation, 0.10 eV is the correction for the cell's size, mostly for the ions' polarisation beyond it. The motion and its forces are only those within the cell. By the forces that set off that motion, the phonons' mean energy is 24 meV, and so the Huang–Rhys factor is 11. That makes the band 0.19 eV wide at half its height in the cold, and 0.29 eV at 300 K. The two states' parabolas cross 4.4 eV up, which is the classical barrier to capture without light. Any error in DD-RSH-CAM's gap passes into these energies. Stiff modes rule the phonons' mean energy, so the Huang–Rhys factor is a lower bound. This isn't the light of a transition within Re's own d or f shells, which wasn't calculated. This hybrid's light, as it's calculated here, wasn't checked against measurement.", "Where Re has a partly filled d or f shell, its levels are less sure, since its starting structures and spins come from semilocal functionals, and a hybrid too can misplace such a shell."]}, "run_times": ["HSE06 single point, with a search for lower states, in our DFT code, 2 runs (48 atoms): 104 to 203 s each on 8 vCPUs (AMD EPYC, Intel Xeon).", "HSE06 relaxation, with a search for lower states, in our DFT code, 14 runs (48 atoms): 72 to 1,516 s each on 8 vCPUs (AMD EPYC, Intel Xeon).", "HSE06 band edges of the host in our DFT code, 2 runs (8 atoms): 8 to 10 s each on 16 vCPUs (AMD EPYC).", "HSE06 relaxation of the host's own cell in our DFT code (8 atoms): 14 s on 8 vCPUs (AMD EPYC).", "DD-RSH-CAM single point, with a search for lower states, in our DFT code, 2 runs (48 atoms): 160 to 267 s each on 8 vCPUs (AMD EPYC).", "DD-RSH-CAM relaxation, with a search for lower states, in our DFT code, 15 runs (48 atoms): 170 to 2,274 s each on 8 vCPUs (AMD EPYC, Intel Xeon).", "DD-RSH-CAM band edges of the host in our DFT code, 2 runs (8 atoms): 12 to 16 s each on 16 vCPUs (AMD EPYC).", "DD-RSH-CAM relaxation of the host's own cell in our DFT code (8 atoms): 32 s on 8 vCPUs (Intel Xeon).", "HSE06 single point of a reference in our DFT code, 2 runs (2 atoms): 20 to 37 s each on 8 vCPUs (AMD EPYC, Intel Xeon).", "r²SCAN single point, with a search for lower states, in our DFT code, 5 runs (48 atoms): 40 to 356 s each on 8 vCPUs (AMD EPYC, Intel Xeon).", "r²SCAN single point of a reference in our DFT code, 2 runs (2 atoms): 3 to 17 s each on 8 vCPUs (AMD EPYC, Intel Xeon).", "G₀W₀ of the host in our DFT code (8 atoms): 21 s on 16 vCPUs (Intel Xeon).", "G₀W₀ of a doped supercell in our DFT code (48 atoms): 53 s on 16 vCPUs (AMD EPYC)."]}